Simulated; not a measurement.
{"formula": "LaPt2Al3", "space_group": "C2/m", "property": "optical response and colour of a metal", "method": {"name": "r²SCAN", "program": "dft", "known_error": "In our tests on 21 metals, its reflectance near 633 nm missed the measured one by 4 percentage points in the median, but by 19 to 28 in copper, TiN and AuAl₂, and in an earlier test by 38 in VN."}, "notes": ["The spectrum is that of independent particles, without local fields or spin–orbit coupling. The free electrons' damping isn't calculated, but taken as 0.1 eV. The transitions between bands are smeared by 0.1 eV, and their lifetimes, which would smooth peaks and dips, are left out.", "A reflectance is a flat surface's at normal incidence, and the colour is that of its mirror reflection in daylight. They and ε are means over polarisations. The film is free-standing and has that mean ε, and the sunlight is AM1.5G. The sphere is far smaller than the wavelength, and a value for a range is a mean over photon energy.", "r²SCAN misplaces the f levels of La, so the transitions from or to them are unreliable.", "The lowest plasmon is taken as the first energy at which ε₁ rises through zero with an ε₂ under 2, or under 5 if that zero is sharp. The strongest peak of energy loss can lie far higher. Over 8 eV ε₁ often grazes zero, so the plasmon can be many eV wide, and another zero could have counted. Its energy hasn't been tested against measurement."], "caution": "The crystal's structure or ground state is in some doubt; see the notes after the results.", "structure": {"cell": {"a": 16.635, "b": 4.224, "c": 10.184, "beta": 107.74}, "sites": [["La", "2a", 0, 0, 0], ["La", "4i", 0.1568, 0, 0.7073], ["Pt", "4i", 0.1969, 0, 0.1278], ["Pt", "4i", 0.3605, 0, 0.5512], ["Pt", "4i", 0.4776, 0, 0.2238], ["Al", "2d", 0, 0.5, 0.5], ["Al", "4i", 0.0449, 0, 0.3602], ["Al", "4i", 0.2152, 0, 0.3934], ["Al", "4i", 0.326, 0, 0.033], ["Al", "4i", 0.3671, 0, 0.7949]], "relaxed_in": "r²SCAN", "starting_structure": "a calculated one from the Alexandria database"}, "values": {"unscreened_plasma_energy_of_free_electrons_eV": 3.7, "least_unscreened_plasma_energy_over_polarisations_eV": 2.81, "polarisation_of_plasmon_and_onset": "in the direction in which the crystal conducts best", "lowest_plasmon_eV": 14.82, "interband_onset_eV": null, "reflectance_percent": {"450 nm": 43, "550 nm": 49, "633 nm": 61, "650 nm": 62}, "permittivity_at_633_nm": {"ε1": -6.7, "ε2": 12}, "interband_ε2": {"0.5 eV": 87, "0.75 eV": 64, "1 eV": 42, "1.25 eV": 27, "1.5 eV": 20, "2 eV": 12, "3 eV": 9.9, "5 eV": 7.6}, "plasmonic_quality_−ε1/ε2_at_633_nm": 0.55, "colour_CIELAB": {"L*": 77, "a*": 5, "b*": 8, "C*": 10}, "sunlight_absorbed_by_an_opaque_piece_percent": 38, "daylight_through_a_10_nm_film_percent": 37, "width_of_hyperbolic_range_eV": 0.0, "absorption_of_a_small_sphere_in_water_um2_per_um3": {"400 to 700 nm": 23, "700 to 1350 nm": 4.9}, "mean_interband_ε2_from_800_to_2500_nm": 45}, "ground_state": {"method": "r²SCAN", "program": "dft", "energy_above_hull_meV_per_atom": 20, "magnetic_order": "none"}, "notes_on_the_results": {"notes": ["The free electrons' plasma energy is 3.70 eV (5.0 along b, 2.9 nearly perpendicular to the ab plane and 2.8 at 6° from a). The plasmon is given for light polarised in the direction in which the crystal conducts best. That polarisation's ε₁ first rises through zero at 2.81 eV, but with an ε₂ of 8.4 that is too damped to count as a plasmon. The lowest zero that is sharp, or has little loss, is the plasmon at 14.82 eV.", "For light polarised in the direction in which the crystal conducts best, the ε₂ of the transitions between bands is already over 1 at 0.3 eV, the lowest energy that is looked at, so no onset is given. A clear window, in which it stays under 1 just above the plasmon, is looked for only where the plasmon lies under 5 eV.", "At 633 nm, by axis, ε is −8.7 + 9.5i along b, −8.0 + 12i at 34° from c and −3.5 + 16i at 51° from a. Depending on the polarisation, the reflectance runs from 55 to 66%, a contrast of 10 points by the unrounded values.", "The absorption of a small sphere of it in water has no strong, clear peak between 0.5 and 5 eV, but rises to 63 μm² per μm³ by 5 eV. The sphere's plasmon needs ε₁ near −3.5 and a small ε₂.", "From 2.94 eV to 4.37 eV, ε₁ is negative for one polarisation and positive for another, and that is the widest of several such stretches. But to count as hyperbolic it has to be larger in size than ε₂ in both, and no such range is 0.05 eV wide. Within that stretch it comes nearest at 3.66 eV, where ε is −1.8 + 10i at 48° from a and 1.9 + 11i at 31° from c.", "The remaining notes are on the crystal's structure and ground state.", "Only estimates put some other structures of this formula higher, so one may still be lower. They rest partly on a stored DFT result in the DFT code's r²SCAN+rVV10, shifted by a fit to the scale of the DFT code's r²SCAN, and partly on a structure that a learned potential relaxed, and DFT didn't."]}, "run_times": {"this_property": ["r²SCAN single point with independent-particle optics (18 atoms, 200 k-points, 100-point k-mesh for the optics, 252 bands, k·p interpolation between the k-points): 67 s on 16 vCPUs (AMD EPYC)."]}}